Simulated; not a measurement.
{"formula": "NiPt3", "space_group": "Pm-3m", "property": "dilute substitutional solute", "of": {"solute": "Si"}, "method": {"name": "r²SCAN supercell, relaxed in a fixed cell and corrected for its strain", "program": "dft", "known_error": "In pure non-magnetic metals, plain r²SCAN missed 22 measured heats of solution by 0.13 eV on average and up to 0.5, 32 changes of volume by 0.6 Å³ and up to 3.8, with transition metals' the worst, and 18 bindings with a vacancy by 0.07 eV and up to 0.2, and all three heats at saturation were 0.3 to 0.7 eV too high; no compound was checked; no magnet was checked in this functional."}, "notes": ["One atom of Si took the place of one of Pt or Ni in an antiferromagnetic supercell of 48 atoms that repeats every 9.4 Å, and the atoms were relaxed in the fixed cell. Each of two unlike sites was calculated.", "The values leave out spin–orbit coupling.", "The remaining notes are on the crystal's structure and ground state.", "r²SCAN can give a metal moments that are too large, or that the real one lacks, and can choose the wrong order."], "structure": {"cell": {"a": 3.851}, "sites": [["Ni", "1a", 0, 0, 0], ["Pt", "3c", 0, 0.5, 0.5]], "relaxed_in": "r²SCAN", "starting_structure": "a calculated one from the Materials Project"}, "values": {"replaces": "Pt", "heat_of_solution_from_its_element_eV": -1.43, "chemical_potential_of_the_replaced_atom_for_that_heat_from_its_element_eV": -0.03, "heat_of_solution_at_saturation_eV": 0.91, "change_of_volume_Å3_per_solute_atom": -3.3}, "ground_state": {"method": "r²SCAN", "program": "dft", "energy_above_hull_meV_per_atom": 13, "magnetic_order": "antiferromagnetic"}, "notes_on_the_results": {"notes": ["Its heat of solution on Pt is −1.43 eV, counted from Si (space group Fd-3m), so dissolving it gives off heat. That is for the growth of the host that favours the solute most, with a chemical potential, counted from the element at 0 K, of −0.03 eV for Pt, in equilibrium with solid NiPt₂ from Alexandria and solid Ni₂Pt₇ from Alexandria. The heat would be −1.07 eV on Ni, in the growth that favours each. At saturation the heat on Pt is 0.91 eV, with chemical potentials, counted from the elements at 0 K, of −2.34 eV for Si and −0.03 eV for Pt, in equilibrium with solid NiPt₂ from Alexandria, solid Ni₂Pt₇ from Alexandria and solid Pt₅Si₂ from our own calculations. That heat depends on how stable solid NiPt₂, solid Ni₂Pt₇ and solid Pt₅Si₂ really are, for which only a predicted structure was used. The higher the heat at saturation, the less dissolves.", "With the Si on Pt, relaxing moves the nearest atoms: 4 Ni by 0.06 Å outwards on average; 8 Pt by 0.07 to 0.18 Å inwards. The Si stays on the site, and as nearest neighbours has 8 Pt at 2.55 to 2.65 Å and 4 Ni at 2.79 Å. By the cell's stress and the host's bulk modulus, each atom of Si would shrink the crystal by 3.3 Å³, or 23% of a mean atom's volume. The solute is set against the supercell relaxed without it, which lies 0.05 eV under the undistorted crystal. The Si has next to no moment.", "On Ni the Si would change the volume by +0.5 Å³, and has 12 Pt at 2.69 to 2.77 Å.", "No site between the atoms was calculated. Each cell was relaxed again after the Si had been pushed 0.3 Å off its place, so that no symmetry could hold it. That gained no more than 0.02 eV. A lower form may still have been missed. Zero-point motion and the entropy of vibrations are left out.", "The remaining notes are on the crystal's structure and ground state.", "Another structure of this formula, one built by analogy with a form of CoPt₃, in space group R-3m, lies 10 meV per atom below the crystal."]}, "run_times": {"this_property": ["Choice of a supercell: 3 s on 16 vCPUs (AMD EPYC).", "r²SCAN single point, 3 runs (8 atoms, 1,296 k-points, spin-polarised): 2.0 to 4.1 min each on 4 vCPUs (AMD EPYC), summing to 9.6 min.", "r²SCAN single point, 4 runs (48 atoms, 6×6×6 k-mesh, spin-polarised): 5.1 to 20 min each on 16 vCPUs (AMD EPYC), summing to 45 min.", "r²SCAN relaxation in a fixed cell, 6 runs (48 atoms, 3×3×3 k-mesh, spin-polarised): from 1.7 min (4 steps) to 19 min (11 steps) on 16 vCPUs (AMD EPYC), summing to 38 min.", "Together these used 23 vCPU-hours.", "Its runs, timed or not, include those on the perfect crystal, but not any shared ones behind its elements' energies and its competing phases."]}}